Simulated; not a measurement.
{"formula": "CrSbS", "space_group": "P2_13", "property": "Bader charges", "method": {"name": "r²SCAN, with Bader's analysis of the density", "program": "our DFT code", "known_error": "In our tests on over 100 crystals, our DFT code's and VASP's mean charges of an element differed by 0.01 e in the median, and by about 0.3 e at most, in perchlorates, where our DFT code's match a calculation with all the electrons."}, "notes": ["A Bader charge is not an oxidation state: in a salt it's usually smaller, and in an alloy it also counts how the atoms share the space.", "Our own script averages the atoms' charges, and gives any maximum of the density on a bond between two like atoms of a non-metal or metalloid to those atoms.", "The values leave out spin–orbit coupling.", "The remaining notes are on the crystal's structure and ground state.", "r²SCAN can choose the wrong magnetic order, or give one to a crystal that really has none."], "caution": "The crystal's structure or ground state is in some doubt; see the notes after the results.", "structure": {"cell": {"a": 6.223}, "sites": [["Cr", "4a", 0.0225, 0.0225, 0.0225], ["Sb", "4a", 0.3796, 0.3796, 0.3796], ["S", "4a", 0.6128, 0.6128, 0.6128]], "relaxed_in": "r²SCAN", "starting_structure": "a calculated one from the Alexandria database"}, "values": {"mean_charges_e": {"Cr": 1.04, "Sb": -0.02, "S": -1.02}, "mean_basin_volumes_Å3": {"Cr": 11.9, "Sb": 26.2, "S": 22.2}}, "ground_state": {"method": "r²SCAN", "program": "our DFT code", "energy_above_hull_meV_per_atom": 143, "magnetic_order": "ferromagnetic"}, "notes_on_the_results": {"notes": ["The remaining notes are on the crystal's structure and ground state.", "Without a U, the gap in r²SCAN of a compound with moments on an open d shell can be several times too narrow."]}, "run_times": {"this_property": ["Our DFT code, r²SCAN single point with Bader charges (12 atoms, 256 k-points, spin-polarised): 37 s on 4 vCPUs (AMD EPYC)."]}}